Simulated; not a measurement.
{"formula": "HgGeSe", "space_group": "P2_1/m", "property": "Seebeck coefficient against doping and temperature", "of": {"carriers": "electrons"}, "method": {"name": "Boltzmann equation at a constant relaxation time, on HSE06's bands with spin–orbit coupling, as our own script fitted them to its levels and r²SCAN's", "program": "The DFT code and BoltzTraP2 26.3.1", "known_error": "In our tests on five undoped semimetals at 300 K, it had the wrong sign in two, and missed the measured coefficients by 8 to 79 μV/K, while it gave another, Fe₂VAl, a false gap of about 1 eV. In later tests with the DFT code on ScAs and WSi₂, whose bands overlap by over 1 eV, it had the right signs, and missed their small coefficients by up to 7 μV/K. Our only test on a doped crystal whose bands overlap by over 0.1 eV in r²SCAN was Cu₃SbSe₄, which is really a semiconductor, and there it missed measured coefficients by up to 370 μV/K."}, "notes": ["Each mass is that of one parabolic band with as many electrons and the same conductivity or Seebeck coefficient. Those are of the electrons alone, and count the undoped crystal's own among them.", "The values without an axis are for grains of all orientations side by side. In so low a symmetry the axes are the conductivity's principal ones, which are found anew at each doping and temperature.", "While one sign of carrier conducts, the coefficient depends on how the relaxation time changes with energy, and not on its length. The second set of values has scattering in proportion to the density of states, which in doped crystals missed measurements by more, nearly always falling short, and sometimes had the wrong sign. Among undoped semimetals it had the measured sign in CoSi, NbP, NbAs, TaAs and ScAs, but on r²SCAN's bands not in Fe₂VAl.", "Doping only moves the Fermi level in the static crystal's bands, which is crude at 10²¹ per cm³. Phonon drag and polarons are left out, and whether the crystal can be so doped or so heated isn't calculated."], "caution": "Some of these results are doubtful; see the notes after them.", "values": {"seebeck_coefficient_microvolt_per_K": null}, "structure": {"cell": {"a": 4.224, "b": 3.904, "c": 8.849, "beta": 89.88}, "sites": [["Hg", "2e", 0.2521, 0.25, 0.474], ["Ge", "2e", 0.1779, 0.25, 0.1488], ["Se", "2e", 0.232, 0.25, 0.8503]], "relaxed_in": "r²SCAN+rVV10", "starting_structure": "a calculated one from the Alexandria database"}, "ground_state": {"method": "r²SCAN+rVV10", "program": "dft", "energy_above_hull_meV_per_atom": 70, "magnetic_order": "none"}, "notes_on_the_results": {"notes": ["The interpolation misses further points by about 33 meV, which is more than our check allows. So the figures are only a guide, and aren't counted as this crystal's values.", "The bands are r²SCAN's, corrected by a fit to HSE06's own levels at 71 k-points. Near the edges the fit misses a point that is left out of it by about 16 meV, on average.", "The bands have an overlap of 2.50 eV, against an overlap of 2.15 eV in r²SCAN with spin–orbit coupling. A narrow gap or an overlap can change much with the method, and these results with it. HSE06 was made self-consistent on a thin k-mesh, which can widen a narrow gap by about 0.05 eV.", "Within 0.3 eV of their bottom, the conduction bands have minima at a point near k = (0.5, 0.5, 0.21) (2 valleys). Here k is in the reciprocal axes of the conventional cell. Valleys with a barrier of under 15 meV between them count as one.", "BoltzTraP2 interpolated the bands from 605 k-points that symmetry leaves distinct, and misses further points in and around the overlap by about 33 meV.", "If the real crystal has a gap, even HSE06 may leave it too narrow or closed, since the structure was relaxed without one, which can move the bonds that set it.", "The undoped crystal's own electrons and holes change the coefficient by 10 μV/K or more up to 10²⁰ per cm³ at 300 K, up to 10²⁰ at 600 K and up to 10²¹ at 900 K, and the second set's often at heavier doping and lower temperature too. Those values hang on the overlap, and on giving electrons and holes the same relaxation time.", "The undoped values hang on the overlap, and the coefficient above all on the assumption that electrons and holes have the same relaxation time.", "The highest power factor is sought among the dopings of 10¹⁷ to 10²¹ per cm³ that give the coefficient the carriers' own sign, and leave the Fermi level within 0.5 eV of the overlap. At 300, 600 and 900 K it is still rising at one of those limits. At 300, 600 and 900 K its coefficient is under 100 μV/K in size, so the carriers' own conduction of heat would leave a poor thermoelectric.", "The remaining notes are on the crystal's structure and ground state.", "The crystal's relaxation moved far from the starting structure."]}, "run_times": {"this_property": ["r²SCAN single point, 2 runs (6 atoms): 7 s (64 k-points) and 18 s (576 k-points) on 4 vCPUs (AMD EPYC).", "r²SCAN single point with band energies (6 atoms, 294 k-points, bands at 400 k-points): 10 s on 16 vCPUs (AMD EPYC).", "r²SCAN+SOC single point with band energies, 9 runs (6 atoms, 360 k-points): from 15 s (bands at 22 k-points) to 28 s (bands at 101 k-points) on 16 vCPUs (AMD EPYC), summing to 3.5 min.", "Gaussian-process model of a hybrid's correction to the bands, 4 runs: 1 s each on 4 vCPUs (Intel Xeon), summing to 4 s.", "HSE06+SOC single point with band energies, 3 runs (6 atoms, 24 k-points, light settings): from 56 s (bands at 18 k-points) to 64 s (bands at 23 k-points) on 16 vCPUs (AMD EPYC), summing to 3.0 min.", "BoltzTraP2, band interpolation and Boltzmann transport (6 atoms, 9 bands, 605 irreducible k-points): 7 s on 4 vCPUs (Intel Xeon).", "BoltzTraP2, band interpolation and search for valleys (6 atoms, 9 bands, 605 irreducible k-points): 4 s on 4 vCPUs (Intel Xeon).", "Together these used 1.8 vCPU-hours."]}}